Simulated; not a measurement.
{"formula": "InGa2CrS6", "space_group": "C2/c", "property": "effective masses", "method": {"name": "r²SCAN without spin–orbit coupling or phonons, as the bare bands' conductivity masses, averaged over each edge's carriers at 300 K", "program": "The DFT code and BoltzTraP2 26.3.1", "known_error": "We have no test on magnets, whose masses depend strongly on the functional."}, "notes": ["A carrier's mass is the harmonic mean over directions.", "The distance to the next band is the least at one k-point, among the states within 0.1 eV of the edge.", "The masses are averaged over magnetic domains.", "Spin–orbit coupling on its heavy atoms can change the masses markedly.", "The moments are held in their order, which a real crystal may have lost at 300 K. Another order, even of nearly the same energy, can halve or double a heavy mass.", "The remaining notes are on the crystal's structure and ground state.", "r²SCAN can choose the wrong magnetic order, or give one to a crystal that really has none."], "caution": "The crystal's structure or ground state is in some doubt; see the notes after the results.", "structure": {"cell": {"a": 11.912, "b": 10.943, "c": 6.369, "beta": 101.62}, "sites": [["In", "4e", 0, 0.2309, 0.25], ["Ga", "8f", 0.191, 0.0947, 0.8001], ["Cr", "4e", 0, 0.5887, 0.25], ["S", "8f", 0.1086, 0.4201, 0.1161], ["S", "8f", 0.1262, 0.2677, 0.6232], ["S", "8f", 0.132, 0.0765, 0.1128]], "relaxed_in": "r²SCAN", "starting_structure": "a calculated one from the Alexandria database"}, "values": {"electron_mass_mₑ": 2.1, "electron_masses_by_direction_mₑ": {"at 5° from a": 1.4, "along b": 1.7, "at 5° from the normal to the ab plane": 13}, "electron_density_of_states_mass_mₑ": 3.9, "effective_density_of_conduction_states_at_300_K_per_cm3": 2e+20, "distance_to_the_next_conduction_band_of_its_spin_eV": 0.14, "hole_mass_mₑ": 1.9, "hole_masses_by_direction_mₑ": {"normal to the bc plane": 0.98, "along b": 3.1, "along c": 4.8}, "hole_density_of_states_mass_mₑ": 5.9, "effective_density_of_valence_states_at_300_K_per_cm3": 3.6e+20, "distance_to_the_next_valence_band_of_its_spin_eV": 0.0}, "ground_state": {"method": "r²SCAN", "program": "dft", "energy_above_hull_meV_per_atom": 48, "magnetic_order": "antiferromagnetic"}, "notes_on_the_results": {"notes": ["The magnetic cell is twice as large as the crystal's primitive cell. That folds the bands, so the next band can be the same one, brought from another wavevector.", "The remaining notes are on the crystal's structure and ground state.", "Without a U, the gap in r²SCAN of a compound with moments on an open d shell can be several times too narrow."]}, "run_times": {"this_property": ["r²SCAN single point with band energies, 9 runs (40 atoms, 48 k-points, spin-polarised): from 46 s (bands at 2 k-points) to 3.9 min (bands at 160 k-points) on 16 vCPUs (AMD EPYC), summing to 27 min.", "BoltzTraP2, band interpolation and Boltzmann transport (40 atoms, 20 bands, 804 irreducible k-points): 29 s on 4 vCPUs (AMD EPYC).", "Together these used 7.2 vCPU-hours."]}}